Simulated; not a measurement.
{"material": "TiGa₃ on AlN(10-10)", "family": "contacts to nitride semiconductors", "design": {"semiconductor": "AlN", "face": "(10-10)", "contact": "TiGa3"}, "name": "TiGa₃ on AlN(10-10)", "semiconductor": "AlN", "semiconductor_face": "(10-10)", "contact": "TiGa3", "contact_structure": "relaxed from COD 1533859", "contact_space_group": "I4/mmm", "spin": "none, so any magnetic order is left out", "terminating_element": null, "segregated_element": null, "method": "Periodic cells of alternating semiconductor and contact, each with two interfaces and its own orientation of the contact, which takes the strain. The learned potential PET-MAD chose each cell's endings and arrangement. Our DFT code then relaxed all but the semiconductor's middle in r²SCAN (PAW, 480 eV). A barrier joins r²SCAN's Fermi level to the bulk's HSE06 band edges through the electrostatic potential in that middle, with spin–orbit coupling in the valence edge. It and the interface energy are means of the cell's two interfaces. The interface energy is against the bulk semiconductor and the strained contact, whose strain energy is the learned potential's, at the chemical potentials given, which are in the middle of any range that is left free, and against the pure element for any added atoms. That with no reservoir has each cell at the potentials that favour it least, of those that the two crystals allow. A relaxation has settled once its forces are under 0.12 eV/Å and the next step promises under 0.03 eV, or once they are under 0.35 eV/Å and two steps have gained under 0.03 eV.", "check_against_measurements": {"summary": "This method failed its comparison with measurements on such contacts. Against published electron barriers of 13 contacts on GaN and AlN, it was 1.16 eV off (root mean square), though studies of n-type and p-type layers differ by more than that among themselves. Within one study, the difference between two contacts was 1.00 eV off, which is worse than the 0.42 eV of predicting none. AlGaN₂, BN, most compounds and interface energies are unchecked. That comparison came before the search was made to favour stoichiometric faces, and a rerun of most of its cases was still worse than predicting none. The calculated gaps of GaN and AlN are 3.15 and 5.61 eV, against a measured 3.43 (Liu et al., MRS Proceedings) and 6.02 (Physical Review B 82, 075208, 2010). So these values are this method's, and aren't known to be a real contact's.", "properties": {}}, "notes": ["every interface is clean and at 0 K; the search lets the outer 3 to 4 Å of each crystal mix, which for a reactive metal can take up most or all of the contact, as that may be only 11 Å thick", "the search is short and can miss the lowest arrangement, and the barriers have no image lowering or band bending", "the k-mesh is shifted to leave out the zone's centre, so states at a band's very edge aren't sampled; a negative barrier means that the Fermi level lies in the band, and its size is rough", "VASP supplied the band edges' small steps from the k-mesh to the true extrema, and the spin–orbit shift", "in choosing the cells, any more or less N than a stoichiometric face has was priced at whichever end of the semiconductor's range of chemical potentials favours it least"], "electron_barrier_eV": 2.35, "hole_barrier_eV": 3.26, "hse06_band_gap_eV": 5.61, "interface_energy_J_per_m2": 2.12, "interface_energy_with_no_reservoir_J_per_m2": 2.26, "values_are": "means over the cells", "cells_without_a_result": 0, "barrier_standard_error_eV": 0.19, "barrier_standard_error_is": "from the 0.27 eV by which such a contact's cells usually scatter", "chemical_potentials_against_the_elements_eV": {"Al": -1.63, "N": -1.63, "Ti": -0.8, "Ga": -0.27}, "cells": [{"contact_face": "(110)", "contact_strains_percent": [3.4, -3.5], "area_angstrom2": 46.3, "formula": "Al54Ga32N54Ti10", "electron_barrier_eV": 2.35, "hole_barrier_eV": 3.26, "interface_energy_J_per_m2": 2.3, "k_mesh": [6, 4, 1], "largest_force_eV_per_angstrom": 0.092, "relaxation_settled": true, "thickest_mixed_layer_angstrom": 0.0, "contact_atoms": 42, "contact_atoms_over_3.6_angstrom_from_the_semiconductors": 31, "structure_from_the_learned_potential": {"lattice_angstrom": [[0.0, 4.974, 0.0], [-9.318, 0.0, 0.0], [-2.287, -1.208, 39.585]], "species": ["Ga", "Ga", "Ti", "Ti", "Ga", "Ga", "Ga", "Ga", "Ti", "Ga", "Ga", "Al", "Al", "N", "Al", "N", "N", "N", "Al", "N", "N", "Al", "Al", "N", "Al", "Al", "N", "N", "Al", "N", "N", "N", "Al", "Al", "Al", "Al", "N", "Al", "N", "Al", "N", "Al", "N", "Al", "N", "Al", "N", "Al", "N", "Al", "N", "Al", "N", "Al", "N", "Al", "N", "Al", "N", "Al", "N", "Al", "N", "Al", "N", "Al", "N", "Al", "N", "Al", "N", "Al", "N", "Al", "N", "Al", "N", "Al", "N", "Al", "N", "Al", "N", "Al", "N", "Al", "N", "Al", "N", "Al", "N", "Al", "N", "Al", "N", "Al", "Al", "Al", "N", "N", "N", "Al", "N", "N", "Al", "Al", "N", "Al", "Al", "N", "N", "Al", "N", "N", "N", "Al", "N", "Al", "Al", "Ga", "Ga", "Ti", "Ga", "Ga", "Ga", "Ga", "Ti", "Ti", "Ga", "Ga", "Ga", "Ga", "Ga", "Ga", "Ga", "Ga", "Ti", "Ti", "Ga", "Ga", "Ga", "Ga", "Ga", "Ga", "Ti", "Ti", "Ga", "Ga", "Ga", "Ga"], "cartesian_positions_angstrom": [[-9.213, 2.156, -15.763], [-4.631, 4.814, -15.634], [-2.36, 1.167, -15.901], [-6.898, 3.409, -15.682], [-4.586, 2.343, -14.595], [-2.167, 3.691, -14.724], [-0.737, 0.454, -13.701], [-7.296, 0.314, -13.919], [0.035, 2.89, -13.198], [-6.516, 2.547, -13.062], [-2.846, 1.944, -12.865], [-0.023, 4.994, -11.169], [-3.094, 4.966, -11.207], [-9.306, 3.086, -11.228], [-6.248, 4.997, -11.224], [-3.075, 3.095, -11.206], [-6.217, 3.113, -11.214], [-4.68, 0.599, -10.358], [-4.649, 2.499, -10.352], [-7.786, 0.608, -10.323], [-1.55, 0.596, -10.276], [-1.55, 2.494, -10.286], [-7.756, 2.499, -10.304], [-4.66, 3.08, -8.557], [-4.665, 4.978, -8.523], [-7.768, 4.98, -8.495], [-1.547, 3.082, -8.516], [-7.766, 3.085, -8.534], [-1.554, 4.974, -8.473], [-6.212, 0.599, -7.636], [-3.118, 0.598, -7.631], [-9.315, 0.598, -7.616], [-6.206, 2.497, -7.625], [-3.114, 2.496, -7.621], [-9.314, 2.494, -7.607], [-6.21, 0.014, -5.822], [-6.211, 3.088, -5.843], [-3.109, 0.013, -5.819], [-3.107, 3.088, -5.841], [0.002, 0.012, -5.811], [0.001, 3.089, -5.833], [-7.765, 2.501, -4.931], [-7.765, 0.602, -4.931], [-4.659, 2.501, -4.931], [-4.659, 0.602, -4.931], [-1.553, 2.501, -4.931], [-1.553, 0.602, -4.931], [-4.659, 0.014, -3.138], [-4.659, 3.089, -3.138], [-1.553, 0.014, -3.138], [-1.553, 3.089, -3.138], [-7.765, 0.014, -3.138], [-7.765, 3.089, -3.138], [-6.212, 2.501, -2.242], [-6.212, 0.602, -2.242], [-3.106, 2.501, -2.242], [-3.106, 0.602, -2.242], [0.0, 2.501, -2.242], [0.0, 0.602, -2.242], [-3.106, 0.014, -0.448], [-3.106, 3.089, -0.448], [0.0, 0.014, -0.448], [0.0, 3.089, -0.448], [-6.212, 0.014, -0.448], [-6.212, 3.089, -0.448], [-4.659, 2.501, 0.448], [-4.659, 0.602, 0.448], [-1.553, 2.501, 0.448], [-1.553, 0.602, 0.448], [-7.765, 2.501, 0.448], [-7.765, 0.602, 0.448], [-1.553, 0.014, 2.242], [-1.553, 3.089, 2.242], [-7.765, 0.014, 2.242], [-7.765, 3.089, 2.242], [-4.659, 0.014, 2.242], [-4.659, 3.089, 2.242], [-3.106, 2.501, 3.138], [-3.106, 0.602, 3.138], [0.0, 2.501, 3.138], [0.0, 0.602, 3.138], [-6.212, 2.501, 3.138], [-6.212, 0.602, 3.138], [0.0, 0.014, 4.931], [0.0, 3.089, 4.931], [-6.212, 0.014, 4.931], [-6.212, 3.089, 4.931], [-3.106, 0.014, 4.931], [-3.106, 3.089, 4.931], [-1.552, 2.502, 5.822], [-1.552, 0.602, 5.842], [-7.768, 2.5, 5.819], [-7.766, 0.602, 5.839], [-4.657, 2.499, 5.812], [-4.658, 0.603, 5.832], [-4.655, 4.982, 7.606], [-7.772, 4.985, 7.62], [-1.544, 4.987, 7.623], [-4.654, 3.086, 7.618], [-7.773, 3.086, 7.631], [-1.551, 3.088, 7.636], [-6.211, 2.488, 8.478], [-3.105, 0.6, 8.529], [-6.206, 0.596, 8.514], [-3.107, 2.494, 8.496], [-9.32, 2.495, 8.522], [-9.316, 0.597, 8.555], [-3.095, 4.986, 10.297], [-6.213, 4.98, 10.284], [-6.203, 3.081, 10.282], [-3.122, 3.097, 10.325], [-9.301, 4.992, 10.351], [-0.014, 3.094, 10.356], [-1.555, 0.639, 11.198], [-7.735, 0.615, 11.208], [-1.577, 2.522, 11.213], [-4.649, 0.596, 11.212], [-7.751, 2.486, 11.217], [-4.676, 2.508, 11.181], [-7.484, 4.417, 12.872], [-1.872, 0.184, 13.067], [-4.643, 0.305, 13.158], [-2.387, 2.867, 13.942], [-5.158, 2.826, 13.803], [-6.818, 1.208, 14.67], [-9.255, 4.833, 14.619], [-2.224, 0.978, 15.729], [-6.983, 3.656, 15.847], [0.06, 2.339, 15.668], [-4.524, 4.674, 15.743], [-6.994, 1.134, 17.191], [-2.264, 3.493, 16.944], [-9.313, 4.793, 17.215], [-4.622, 2.279, 17.037], [-2.296, 1.067, 18.426], [-6.99, 3.6, 18.476], [-9.301, 2.309, 18.51], [-4.64, 4.817, 18.41], [-9.305, 4.8, 19.876], [-4.637, 2.345, 19.672], [-2.303, 3.559, 19.786], [-6.982, 1.1, 19.83], [-4.648, 4.837, 21.059], [-9.303, 2.329, 21.21], [-2.308, 1.074, 21.122], [-6.978, 3.57, 21.126], [-2.296, 3.527, 22.472], [-6.985, 1.074, 22.427], [-4.662, 2.39, 22.338], [-9.251, 4.723, 22.697]]}, "structure_relaxed_in_r2scan": {"lattice_angstrom": [[0.0, 4.974, 0.0], [-9.318, 0.0, 0.0], [-2.327, -1.276, 39.502]], "species": ["Ga", "Ga", "Ti", "Ti", "Ga", "Ga", "Ga", "Ga", "Ti", "Ga", "Ga", "Al", "Al", "N", "Al", "N", "N", "N", "Al", "N", "N", "Al", "Al", "N", "Al", "Al", "N", "N", "Al", "N", "N", "N", "Al", "Al", "Al", "Al", "N", "Al", "N", "Al", "N", "Al", "N", "Al", "N", "Al", "N", "Al", "N", "Al", "N", "Al", "N", "Al", "N", "Al", "N", "Al", "N", "Al", "N", "Al", "N", "Al", "N", "Al", "N", "Al", "N", "Al", "N", "Al", "N", "Al", "N", "Al", "N", "Al", "N", "Al", "N", "Al", "N", "Al", "N", "Al", "N", "Al", "N", "Al", "N", "Al", "N", "Al", "N", "Al", "Al", "Al", "N", "N", "N", "Al", "N", "N", "Al", "Al", "N", "Al", "Al", "N", "N", "Al", "N", "N", "N", "Al", "N", "Al", "Al", "Ga", "Ga", "Ti", "Ga", "Ga", "Ga", "Ga", "Ti", "Ti", "Ga", "Ga", "Ga", "Ga", "Ga", "Ga", "Ga", "Ga", "Ti", "Ti", "Ga", "Ga", "Ga", "Ga", "Ga", "Ga", "Ti", "Ti", "Ga", "Ga", "Ga", "Ga"], "cartesian_positions_angstrom": [[-9.207, 2.32, -15.744], [-4.553, 4.844, -15.567], [-2.301, 1.226, -15.814], [-6.886, 3.546, -15.69], [-4.606, 2.351, -14.587], [-2.173, 3.719, -14.637], [-0.426, 0.317, -13.85], [-7.009, 0.438, -13.858], [0.016, 2.768, -13.134], [-6.545, 2.754, -13.071], [-2.797, 1.843, -12.885], [-0.034, 5.006, -11.214], [-3.094, 4.969, -11.226], [-9.311, 3.093, -11.196], [-6.237, 5.029, -11.219], [-3.079, 3.104, -11.202], [-6.216, 3.148, -11.178], [-4.677, 0.615, -10.344], [-4.639, 2.513, -10.363], [-7.791, 0.619, -10.324], [-1.548, 0.597, -10.271], [-1.56, 2.496, -10.299], [-7.76, 2.51, -10.309], [-4.659, 3.087, -8.544], [-4.666, 4.986, -8.536], [-7.773, 4.986, -8.516], [-1.548, 3.083, -8.506], [-7.768, 3.089, -8.52], [-1.553, 4.977, -8.494], [-6.216, 0.602, -7.634], [-3.117, 0.599, -7.626], [-9.315, 0.599, -7.612], [-6.206, 2.502, -7.632], [-3.113, 2.499, -7.628], [-9.317, 2.496, -7.613], [-6.212, 0.015, -5.832], [-6.211, 3.088, -5.836], [-3.109, 0.014, -5.829], [-3.108, 3.088, -5.833], [0.001, 0.012, -5.82], [0.001, 3.089, -5.825], [-7.765, 2.501, -4.931], [-7.765, 0.602, -4.931], [-4.659, 2.501, -4.931], [-4.659, 0.602, -4.931], [-1.553, 2.501, -4.931], [-1.553, 0.602, -4.931], [-4.659, 0.014, -3.138], [-4.659, 3.089, -3.138], [-1.553, 0.014, -3.138], [-1.553, 3.089, -3.138], [-7.765, 0.014, -3.138], [-7.765, 3.089, -3.138], [-6.212, 2.501, -2.242], [-6.212, 0.602, -2.242], [-3.106, 2.501, -2.242], [-3.106, 0.602, -2.242], [0.0, 2.501, -2.242], [0.0, 0.602, -2.242], [-3.106, 0.014, -0.448], [-3.106, 3.089, -0.448], [0.0, 0.014, -0.448], [0.0, 3.089, -0.448], [-6.212, 0.014, -0.448], [-6.212, 3.089, -0.448], [-4.659, 2.501, 0.448], [-4.659, 0.602, 0.448], [-1.553, 2.501, 0.448], [-1.553, 0.602, 0.448], [-7.765, 2.501, 0.448], [-7.765, 0.602, 0.448], [-1.553, 0.014, 2.242], [-1.553, 3.089, 2.242], [-7.765, 0.014, 2.242], [-7.765, 3.089, 2.242], [-4.659, 0.014, 2.242], [-4.659, 3.089, 2.242], [-3.106, 2.501, 3.138], [-3.106, 0.602, 3.138], [0.0, 2.501, 3.138], [0.0, 0.602, 3.138], [-6.212, 2.501, 3.138], [-6.212, 0.602, 3.138], [0.0, 0.014, 4.931], [0.0, 3.089, 4.931], [-6.212, 0.014, 4.931], [-6.212, 3.089, 4.931], [-3.106, 0.014, 4.931], [-3.106, 3.089, 4.931], [-1.553, 2.501, 5.832], [-1.552, 0.601, 5.836], [-7.768, 2.5, 5.829], [-7.766, 0.6, 5.834], [-4.657, 2.498, 5.821], [-4.658, 0.601, 5.826], [-4.657, 4.98, 7.615], [-7.772, 4.983, 7.629], [-1.547, 4.987, 7.632], [-4.654, 3.083, 7.613], [-7.775, 3.083, 7.627], [-1.556, 3.086, 7.634], [-6.21, 2.486, 8.495], [-3.107, 0.599, 8.523], [-6.207, 0.592, 8.507], [-3.113, 2.496, 8.519], [-9.324, 2.497, 8.537], [-9.319, 0.598, 8.546], [-3.098, 4.992, 10.311], [-6.219, 4.976, 10.299], [-6.204, 3.077, 10.273], [-3.128, 3.1, 10.329], [-9.298, 4.997, 10.364], [-0.017, 3.099, 10.344], [-1.555, 0.658, 11.187], [-7.738, 0.614, 11.2], [-1.574, 2.54, 11.225], [-4.651, 0.598, 11.194], [-7.752, 2.478, 11.226], [-4.69, 2.511, 11.22], [-7.452, 4.323, 12.884], [-1.877, 0.278, 13.084], [-4.648, 0.239, 13.124], [-2.302, 2.929, 13.883], [-5.034, 2.754, 13.874], [-6.836, 1.212, 14.613], [-9.258, 4.806, 14.62], [-2.223, 1.032, 15.69], [-6.952, 3.683, 15.804], [0.109, 2.332, 15.594], [-4.554, 4.798, 15.731], [-6.985, 1.161, 17.134], [-2.24, 3.544, 16.859], [-9.301, 4.846, 17.196], [-4.632, 2.351, 17.011], [-2.287, 1.096, 18.378], [-6.984, 3.633, 18.449], [-9.296, 2.359, 18.433], [-4.637, 4.854, 18.405], [-9.315, 4.831, 19.848], [-4.626, 2.374, 19.648], [-2.299, 3.582, 19.758], [-6.974, 1.122, 19.775], [-4.651, 4.858, 21.045], [-9.304, 2.349, 21.134], [-2.321, 1.108, 21.06], [-6.988, 3.608, 21.111], [-2.302, 3.594, 22.437], [-6.978, 1.117, 22.363], [-4.645, 2.392, 22.335], [-9.223, 4.777, 22.702]]}}, {"contact_face": "(110)", "contact_strains_percent": [6.7, -6.5], "area_angstrom2": 46.3, "formula": "Al54Ga32N54Ti12", "electron_barrier_eV": 2.36, "hole_barrier_eV": 3.25, "interface_energy_J_per_m2": 1.95, "k_mesh": [6, 4, 1], "largest_force_eV_per_angstrom": 0.086, "relaxation_settled": true, "thickest_mixed_layer_angstrom": 0.0, "contact_atoms": 44, "contact_atoms_over_3.6_angstrom_from_the_semiconductors": 32, "structure_from_the_learned_potential": {"lattice_angstrom": [[0.0, 4.974, 0.0], [-9.318, 0.0, 0.0], [3.217, -0.015, 39.846]], "species": ["Ti", "Ti", "Ga", "Ga", "Ga", "Ga", "Ga", "Ga", "Ga", "Ti", "Ti", "Ga", "N", "N", "Al", "Al", "Al", "N", "N", "Al", "N", "N", "Al", "Al", "N", "Al", "N", "Al", "N", "Al", "N", "N", "N", "Al", "Al", "Al", "Al", "N", "Al", "N", "Al", "N", "Al", "N", "Al", "N", "Al", "N", "Al", "N", "Al", "N", "Al", "N", "Al", "N", "Al", "N", "Al", "N", "Al", "N", "Al", "N", "Al", "N", "Al", "N", "Al", "N", "Al", "N", "Al", "N", "Al", "N", "Al", "N", "Al", "N", "Al", "N", "Al", "N", "Al", "N", "Al", "N", "Al", "N", "Al", "N", "Al", "N", "Al", "N", "Al", "Al", "Al", "N", "N", "N", "N", "Al", "Al", "N", "Al", "N", "Al", "Al", "N", "N", "Al", "N", "N", "Al", "Al", "Al", "N", "N", "Ga", "Ti", "Ti", "Ga", "Ga", "Ga", "Ga", "Ga", "Ga", "Ga", "Ti", "Ti", "Ga", "Ga", "Ga", "Ga", "Ga", "Ga", "Ti", "Ti", "Ga", "Ga", "Ga", "Ga", "Ga", "Ga", "Ti", "Ti", "Ga", "Ga", "Ga", "Ga"], "cartesian_positions_angstrom": [[-6.909, 4.273, -16.111], [-2.34, 1.926, -16.055], [-2.255, 4.399, -15.768], [-6.942, 1.8, -15.791], [-4.618, 3.25, -14.994], [-9.153, 3.614, -14.77], [-4.318, 0.761, -13.975], [-7.217, 0.433, -13.642], [-1.679, 0.554, -13.542], [-2.65, 3.03, -13.253], [-6.566, 2.945, -13.23], [-9.18, 2.128, -12.852], [-3.075, 3.102, -11.28], [-6.229, 3.084, -11.26], [-3.078, 5.01, -11.232], [-6.25, 4.998, -11.214], [-0.02, 4.95, -11.165], [-9.315, 3.083, -11.118], [-4.661, 0.605, -10.397], [-4.648, 2.508, -10.391], [-7.775, 0.594, -10.288], [-1.565, 0.603, -10.279], [-1.561, 2.494, -10.276], [-7.755, 2.49, -10.267], [-4.656, 3.079, -8.589], [-4.658, 4.979, -8.535], [-1.56, 3.084, -8.51], [-1.559, 4.975, -8.474], [-7.758, 3.082, -8.506], [-7.767, 4.974, -8.476], [-6.199, 0.598, -7.64], [-3.123, 0.599, -7.634], [-0.003, 0.597, -7.613], [-6.196, 2.496, -7.623], [-3.119, 2.496, -7.622], [-9.319, 2.493, -7.603], [-6.208, 0.013, -5.821], [-6.207, 3.087, -5.844], [-3.11, 0.013, -5.819], [-3.11, 3.088, -5.843], [-0.0, 0.01, -5.807], [-0.0, 3.088, -5.83], [-7.765, 2.501, -4.931], [-7.765, 0.602, -4.931], [-4.659, 2.501, -4.931], [-4.659, 0.602, -4.931], [-1.553, 2.501, -4.931], [-1.553, 0.602, -4.931], [-4.659, 0.014, -3.138], [-4.659, 3.089, -3.138], [-1.553, 0.014, -3.138], [-1.553, 3.089, -3.138], [-7.765, 0.014, -3.138], [-7.765, 3.089, -3.138], [-6.212, 2.501, -2.242], [-6.212, 0.602, -2.242], [-3.106, 2.501, -2.242], [-3.106, 0.602, -2.242], [0.0, 2.501, -2.242], [0.0, 0.602, -2.242], [-3.106, 0.014, -0.448], [-3.106, 3.089, -0.448], [0.0, 0.014, -0.448], [0.0, 3.089, -0.448], [-6.212, 0.014, -0.448], [-6.212, 3.089, -0.448], [-4.659, 2.501, 0.448], [-4.659, 0.602, 0.448], [-1.553, 2.501, 0.448], [-1.553, 0.602, 0.448], [-7.765, 2.501, 0.448], [-7.765, 0.602, 0.448], [-1.553, 0.014, 2.242], [-1.553, 3.089, 2.242], [-7.765, 0.014, 2.242], [-7.765, 3.089, 2.242], [-4.659, 0.014, 2.242], [-4.659, 3.089, 2.242], [-3.106, 2.501, 3.138], [-3.106, 0.602, 3.138], [0.0, 2.501, 3.138], [0.0, 0.602, 3.138], [-6.212, 2.501, 3.138], [-6.212, 0.602, 3.138], [0.0, 0.014, 4.931], [0.0, 3.089, 4.931], [-6.212, 0.014, 4.931], [-6.212, 3.089, 4.931], [-3.106, 0.014, 4.931], [-3.106, 3.089, 4.931], [-1.553, 2.498, 5.808], [-1.553, 0.602, 5.83], [-7.76, 2.501, 5.821], [-7.76, 0.602, 5.843], [-4.664, 2.501, 5.819], [-4.664, 0.602, 5.842], [-1.55, 4.981, 7.602], [-4.673, 4.983, 7.621], [-7.747, 4.985, 7.623], [-1.554, 3.085, 7.615], [-4.675, 3.086, 7.635], [-7.75, 3.087, 7.638], [-3.113, 0.597, 8.504], [-3.111, 2.488, 8.473], [-9.316, 2.491, 8.477], [-9.306, 0.6, 8.507], [-6.211, 2.496, 8.538], [-6.21, 0.594, 8.593], [-3.112, 4.974, 10.265], [-9.294, 4.983, 10.272], [-3.118, 3.085, 10.281], [-0.002, 3.089, 10.289], [-6.207, 4.996, 10.396], [-6.212, 3.093, 10.397], [-1.548, 0.6, 11.094], [-1.564, 2.465, 11.15], [-7.798, 2.523, 11.226], [-4.633, 2.508, 11.236], [-4.621, 0.59, 11.273], [-7.782, 0.614, 11.282], [-1.434, 4.683, 12.845], [-4.204, 0.531, 13.238], [-8.148, 0.567, 13.27], [-3.058, 2.877, 13.573], [-8.8, 3.084, 13.64], [-5.683, 2.912, 13.949], [-1.378, 1.135, 14.817], [-6.114, 0.421, 14.99], [-3.672, 4.253, 15.738], [-8.265, 1.9, 15.818], [-3.795, 1.757, 16.045], [-8.382, 4.399, 16.127], [-1.37, 3.05, 16.946], [-6.022, 0.602, 17.533], [-1.382, 0.534, 17.379], [-6.03, 3.091, 16.925], [-8.307, 4.313, 18.698], [-3.55, 1.78, 18.634], [-3.72, 4.269, 18.498], [-8.39, 1.824, 18.536], [-1.418, 0.577, 20.13], [-6.015, 3.044, 19.724], [-1.365, 3.081, 19.693], [-6.093, 0.582, 20.166], [-8.412, 1.857, 21.205], [-3.834, 4.291, 21.158], [-3.736, 1.808, 21.323], [-8.398, 4.342, 21.346], [-1.429, 3.073, 22.317], [-6.077, 0.602, 22.925], [-1.392, 0.586, 22.921], [-6.085, 3.065, 22.486]]}, "structure_relaxed_in_r2scan": {"lattice_angstrom": [[0.0, 4.974, 0.0], [-9.318, 0.0, 0.0], [3.237, -0.016, 39.839]], "species": ["Ti", "Ti", "Ga", "Ga", "Ga", "Ga", "Ga", "Ga", "Ga", "Ti", "Ti", "Ga", "N", "N", "Al", "Al", "Al", "N", "N", "Al", "N", "N", "Al", "Al", "N", "Al", "N", "Al", "N", "Al", "N", "N", "N", "Al", "Al", "Al", "Al", "N", "Al", "N", "Al", "N", "Al", "N", "Al", "N", "Al", "N", "Al", "N", "Al", "N", "Al", "N", "Al", "N", "Al", "N", "Al", "N", "Al", "N", "Al", "N", "Al", "N", "Al", "N", "Al", "N", "Al", "N", "Al", "N", "Al", "N", "Al", "N", "Al", "N", "Al", "N", "Al", "N", "Al", "N", "Al", "N", "Al", "N", "Al", "N", "Al", "N", "Al", "N", "Al", "Al", "Al", "N", "N", "N", "N", "Al", "Al", "N", "Al", "N", "Al", "Al", "N", "N", "Al", "N", "N", "Al", "Al", "Al", "N", "N", "Ga", "Ti", "Ti", "Ga", "Ga", "Ga", "Ga", "Ga", "Ga", "Ga", "Ti", "Ti", "Ga", "Ga", "Ga", "Ga", "Ga", "Ga", "Ti", "Ti", "Ga", "Ga", "Ga", "Ga", "Ga", "Ga", "Ti", "Ti", "Ga", "Ga", "Ga", "Ga"], "cartesian_positions_angstrom": [[-6.917, 4.276, -16.153], [-2.332, 1.942, -16.092], [-2.222, 4.416, -15.786], [-6.987, 1.814, -15.789], [-4.633, 3.348, -14.939], [-9.112, 3.605, -14.724], [-4.305, 0.857, -13.966], [-7.215, 0.454, -13.637], [-1.676, 0.573, -13.541], [-2.619, 3.077, -13.28], [-6.602, 2.958, -13.249], [-9.21, 2.141, -12.813], [-3.068, 3.117, -11.273], [-6.234, 3.094, -11.248], [-3.073, 5.011, -11.234], [-6.258, 4.992, -11.231], [-0.017, 4.969, -11.168], [-9.312, 3.109, -11.078], [-4.663, 0.61, -10.39], [-4.648, 2.514, -10.42], [-7.772, 0.606, -10.273], [-1.566, 0.618, -10.267], [-1.567, 2.507, -10.286], [-7.746, 2.498, -10.274], [-4.656, 3.083, -8.584], [-4.659, 4.986, -8.559], [-1.563, 3.092, -8.496], [-1.561, 4.985, -8.488], [-7.754, 3.088, -8.49], [-7.764, 4.981, -8.49], [-6.196, 0.6, -7.632], [-3.126, 0.602, -7.628], [-0.002, 0.601, -7.608], [-6.192, 2.5, -7.631], [-3.122, 2.502, -7.631], [-9.319, 2.5, -7.612], [-6.207, 0.014, -5.831], [-6.206, 3.088, -5.836], [-3.111, 0.014, -5.83], [-3.111, 3.088, -5.835], [-0.0, 0.012, -5.818], [-0.0, 3.09, -5.823], [-7.765, 2.501, -4.931], [-7.765, 0.602, -4.931], [-4.659, 2.501, -4.931], [-4.659, 0.602, -4.931], [-1.553, 2.501, -4.931], [-1.553, 0.602, -4.931], [-4.659, 0.014, -3.138], [-4.659, 3.089, -3.138], [-1.553, 0.014, -3.138], [-1.553, 3.089, -3.138], [-7.765, 0.014, -3.138], [-7.765, 3.089, -3.138], [-6.212, 2.501, -2.242], [-6.212, 0.602, -2.242], [-3.106, 2.501, -2.242], [-3.106, 0.602, -2.242], [0.0, 2.501, -2.242], [0.0, 0.602, -2.242], [-3.106, 0.014, -0.448], [-3.106, 3.089, -0.448], [0.0, 0.014, -0.448], [0.0, 3.089, -0.448], [-6.212, 0.014, -0.448], [-6.212, 3.089, -0.448], [-4.659, 2.501, 0.448], [-4.659, 0.602, 0.448], [-1.553, 2.501, 0.448], [-1.553, 0.602, 0.448], [-7.765, 2.501, 0.448], [-7.765, 0.602, 0.448], [-1.553, 0.014, 2.242], [-1.553, 3.089, 2.242], [-7.765, 0.014, 2.242], [-7.765, 3.089, 2.242], [-4.659, 0.014, 2.242], [-4.659, 3.089, 2.242], [-3.106, 2.501, 3.138], [-3.106, 0.602, 3.138], [0.0, 2.501, 3.138], [0.0, 0.602, 3.138], [-6.212, 2.501, 3.138], [-6.212, 0.602, 3.138], [0.0, 0.014, 4.931], [0.0, 3.089, 4.931], [-6.212, 0.014, 4.931], [-6.212, 3.089, 4.931], [-3.106, 0.014, 4.931], [-3.106, 3.089, 4.931], [-1.553, 2.498, 5.819], [-1.552, 0.602, 5.823], [-7.76, 2.5, 5.832], [-7.759, 0.6, 5.836], [-4.665, 2.5, 5.829], [-4.665, 0.6, 5.834], [-1.55, 4.984, 7.612], [-4.679, 4.985, 7.63], [-7.745, 4.986, 7.632], [-1.554, 3.085, 7.61], [-4.68, 3.086, 7.627], [-7.75, 3.086, 7.632], [-3.116, 0.599, 8.487], [-3.115, 2.491, 8.485], [-9.315, 2.492, 8.493], [-9.303, 0.599, 8.495], [-6.214, 2.498, 8.56], [-6.211, 0.595, 8.588], [-3.121, 4.978, 10.269], [-9.287, 4.983, 10.283], [-3.124, 3.092, 10.265], [-0.006, 3.091, 10.279], [-6.208, 4.999, 10.427], [-6.218, 3.095, 10.39], [-1.548, 0.611, 11.055], [-1.574, 2.47, 11.159], [-7.807, 2.517, 11.238], [-4.63, 2.502, 11.244], [-4.616, 0.602, 11.259], [-7.787, 0.62, 11.278], [-1.446, 4.686, 12.808], [-4.142, 0.534, 13.249], [-8.196, 0.593, 13.294], [-3.058, 2.9, 13.555], [-8.826, 3.116, 13.634], [-5.671, 2.942, 13.94], [-1.411, 1.122, 14.762], [-6.119, 0.468, 14.93], [-3.66, 4.292, 15.732], [-8.351, 1.934, 15.839], [-3.78, 1.787, 16.073], [-8.378, 4.43, 16.127], [-1.405, 3.093, 16.941], [-6.021, 0.64, 17.504], [-1.374, 0.575, 17.355], [-6.032, 3.126, 16.887], [-8.317, 4.328, 18.683], [-3.639, 1.82, 18.657], [-3.721, 4.308, 18.493], [-8.366, 1.84, 18.54], [-1.4, 0.605, 20.105], [-6.027, 3.082, 19.74], [-1.366, 3.101, 19.702], [-6.06, 0.607, 20.148], [-8.387, 1.862, 21.177], [-3.765, 4.33, 21.131], [-3.709, 1.848, 21.328], [-8.386, 4.35, 21.329], [-1.391, 3.093, 22.336], [-6.054, 0.624, 22.937], [-1.375, 0.613, 22.942], [-6.073, 3.082, 22.493]]}}], "notes_on_the_results": {"notes": ["the search could add or remove atoms at the chemical potentials given, as if from a reservoir, and the interface energy includes what that gained; had the two crystals been their only source, with pure elements left over, the same cells would give 2.26 J/m², or less if those elements reacted in turn"]}, "run_times": ["structure search with the learned potential PET-MAD, 2 runs (150 to 152 atoms): 636 to 643 s each on 16 vCPUs (AMD EPYC).", "r²SCAN relaxation in our DFT code, 2 runs (150 to 152 atoms): 266 to 353 s each on 16 vCPUs (AMD EPYC, Intel Xeon).", "r²SCAN single point in our DFT code (150 atoms): 515 s on 16 vCPUs (AMD EPYC).", "r²SCAN single point in our DFT code (152 atoms): 125 s on 16 vCPUs (AMD EPYC)."]}